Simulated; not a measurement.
{"formula": "Y3Ti3O8Se2", "space_group": "P2_1/m", "property": "magnetic ground state among collinear orders", "method": {"name": "r²SCAN+U (U = 1.4 eV on Ti)", "program": "dft", "known_error": "On oxides and halides with a U in our tests, it told rightly whether a magnet has a net moment or is an antiferromagnet in 158 of 184, missed measured ordered moments by 0.3 μB on average, and gave an order to 10 of 11 that really have none. Its competing phases and elements may have used any of our builds. Put on one zero, their energies agreed within 0.13 meV per atom in nine of ten, but about one magnetic run in fifty ended in another state."}, "notes": ["The moments are spins alone, and a site's is that within a sphere whose radius is about 0.4 of its atom's shortest bond.", "A label such as Ti1 counts that element's sites, in the structure's order.", "A U can give moments to a compound with one d electron that really has none, as it does the metal SrVO₃, and VO₂, whose ions really pair."], "caution": "Some of these results are doubtful; see the notes after them.", "structure": {"cell": {"a": 9.756, "b": 3.81, "c": 13.23, "beta": 110.52}, "sites": [["Y", "2e", 0.0464, 0.25, 0.1604], ["Y", "2e", 0.4114, 0.25, 0.5908], ["Y", "2e", 0.5841, 0.25, 0.9162], ["Ti", "2e", 0.6816, 0.25, 0.2275], ["Ti", "2e", 0.8039, 0.25, 0.6012], ["Ti", "2e", 0.946, 0.25, 0.4017], ["O", "2e", -0.0003, 0.25, 0.5727], ["O", "2e", 0.1805, 0.25, 0.4286], ["O", "2e", 0.3642, 0.25, 0.7657], ["O", "2e", 0.552, 0.25, 0.0804], ["O", "2e", 0.6063, 0.25, 0.5299], ["O", "2e", 0.7364, 0.25, 0.3875], ["O", "2e", 0.8737, 0.25, 0.2405], ["O", "2e", 0.883, 0.25, 0.7461], ["Se", "2e", 0.1632, 0.25, 0.9847], ["Se", "2e", 0.3868, 0.25, 0.2543]], "relaxed_in": "r²SCAN+U (U = 1.4 eV on Ti)", "starting_structure": "a guess, made by putting other elements into another crystal's structure, and relaxing or resizing it with learned potentials"}, "values": {"magnetic_order": "antiferromagnetic", "kind_of_order_is_decided_in_this_method": true, "net_moment_μB_per_formula_unit": 0.0, "site_moments_μB": {"Ti1": [0.06, -0.06], "Ti3": [0.62, -0.62]}, "list_of_orders": [{"order": "spins opposed in all of the Ti3–Ti3 pairs at 3.10 Å, none at 3.81 Å, all at 9.76 Å and all at 11.21 Å", "energy_meV_per_magnetic_atom": -1.8}, {"order": "spins opposed in all of the Ti3–Ti3 pairs at 3.10 Å, none at 3.81 Å, all at 9.76 Å and none at 11.21 Å", "energy_meV_per_magnetic_atom": -1.8}, {"order": "the ground state's order (spins opposed in all of the Ti3–Ti3 pairs at 3.10 Å, none at 3.81 Å, none at 9.76 Å and all at 11.21 Å)", "energy_meV_per_magnetic_atom": -1.6}, {"order": "spins opposed in all of the Ti3–Ti3 pairs at 3.10 Å, none at 3.81 Å, none at 9.76 Å and none at 11.21 Å", "energy_meV_per_magnetic_atom": -1.6}, {"order": "spins opposed in half of the Ti3–Ti3 pairs at 3.10 Å, all at 3.81 Å, all at 9.76 Å and half at 11.21 Å", "energy_meV_per_magnetic_atom": 0.0}, {"order": "parallel spins", "energy_meV_per_magnetic_atom": 0}]}, "ground_state": {"method": "r²SCAN+U", "program": "dft", "energy_above_hull_meV_per_atom": 0}, "notes_on_the_results": {"notes": ["By their coarse meshes of k-points, the list's energies can be several meV off.", "Spins are opposed in all of the Ti3–Ti3 pairs at 3.10 Å and in none at 3.81 Å. The spins form alternating (001) layers, 2.4 to 10.0 Å apart. The pairs that O bridges at over 140° are Ti–O–Ti at 3.81 Å (150°), all parallel.", "This is the lowest state found from 12 collinear starts. The list's distances and energies, per magnetic atom, are from rougher runs with fewer k-points, on the structure relaxed from parallel spins. With the full k-points, and relaxed only where that promised a gain, this state lies 1.6 meV per magnetic atom below parallel spins. Relaxing this order promised next to no gain, so its structure is the one to which the parallel start relaxed. The order that is lowest in the list has no final run to set against this one, so the pattern of the opposed spins is in doubt. The list leaves out further states, from −0.9 up. The atoms that count as magnetic here are 1/3 of the Ti.", "The electrons with a U may settle in several states, and this is the lowest that a search found in this cell."]}}